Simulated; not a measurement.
{"subject": "A step of wet etching: the Hf–O bond of Hf(OH)₃–OAl(OH)₂(H₂O), attacked in water by HF₂⁻, with 3 further water molecules", "context": "The cluster is a free molecule that stands for one site of doped or mixed HfO₂, with no lattice to hold it. A metal starts with at most four neighbours here, fewer than it has in many solids, and so may react far more easily than its film. Its levels include its uptake of water, which is taken to be fast, so they aren't like for like with a nonmetal's. It can take up only the case's own few waters, which it shares with any second metal, so it may still have too few. The etchant is met in buffered and dilute HF. Clusters and etchants are crossed systematically, so this needn't be a workable etch, and one step's rate isn't a film's etch rate.", "cluster_smiles": "[OH][Al]([OH])(<-[OH2])[O:2][Hf:1]([OH])([OH])[OH]", "etchant_smiles": "[F-:3].F", "numbered_atoms": "1 is the centre, 2 leaves it, and 3 or an atom like it attacks. Protons on N, O, S and halogens are free to move, so the names are of the starting forms.", "total_charge": -1, "method": {"search": "A learned potential (OrbMol-v2), with a correction for the solvent that we fitted to DFT, searched at random for the complexes, intermediates and saddles, with protons passing directly or by way of the other molecules. It kept only paths on which the named etchant breaks the named bond, though a water may bind the centre too, and which leave the cluster's other bonds whole. So an attack by another of the molecules, on another bond or on a capping group may be faster. It also left out structures with a further bridge to a metal, which can be much lower. Most of that search ran on a quicker network that we taught to copy the potential, which then refined the lowest. A second search tried more of the waters on each metal, and other ways of sharing them and their protons, at the minima and saddles of the likelier paths, and a third did so again at those that then seemed to decide the barrier. DFT converged those that seemed clearly lower, and ωB97M-V chose among them. B3LYP-D4 binds each of a metal's ligands about 10 kJ/mol more weakly than ωB97M-V. That, and its liking for H₃O⁺, were then allowed for in choosing those forms, the paths and the side wells. All structures are closed shells, so no path by way of radicals, or of the solid's own electrons and holes, was searched.", "structures_and_vibrations": "B3LYP-D4 in PySCF, in a C-PCM continuum of water with SMD's radii (but at least 2 Å for metals), then converged the lowest candidates, followed each saddle downhill to both its ends by relaxations in short steps, and gave the vibrations, by differences of its forces. Its basis is def2-SVP on H to F, and def2-TZVP on heavier atoms without the main groups' f functions, with diffuse functions on N, chalcogens and halogens. Every structure, vibration and energy here is from DFT or beyond. ", "energies": "Final energies are single points by PySCF, in the def2-TZVPD basis with density fitting, in SMD's continuum of water at 25 °C, with SMD18's radii for Br and I and at least 2 Å for each metal. Elements past Kr have def2's scalar-relativistic core potentials, and there is no other relativity, no spin–orbit coupling and no counterpoise correction. The second continuum is C-PCM, with 1.2 times the van der Waals radii (1.32 Å for H, and at least 2.4 Å for metals) and no surface tensions. The values in a vacuum are on the same structures. There most ions with two or more negative charges don't bind their last electrons, which only the basis holds in. CCSD(T) is a composite estimate of its basis limit in a vacuum, with ωB97M-V's solvation energy added: Hartree–Fock in quadruple zeta, MP2's correlation extrapolated from triple and quadruple zeta (both by PySCF), and Psi4's DLPNO-CCSD(T) less its local MP2 in triple zeta, with its normal cut-offs, but for a tight one on pairs and looser ones on triples. The bases are jun-cc-pV(n+d)Z for H, B to F and Al to Cl, cc-pwCVnZ for the d block, and aug-cc-pwCVnZ less its highest diffuse shell for the heavier p block, with core potentials from Cu on. The d block's outer cores and the heavier p block's d shells are correlated, and other cores are frozen. On 14 small reactions of ours, the local approximation was 0.014 eV (0.6% of their mean size) from canonical CCSD(T) on average, and at most 0.04 eV (3%), and bound every complex a little too weakly.", "charges_and_bond_orders": "Charges, Wiberg's bond orders (both in intrinsic atomic orbitals) and frontier levels are ωB97M-V's in SMD. Atoms are numbered by their lines in that point's own structure, and angles are in degrees.", "free_energies": "A free energy adds to each method's energy the zero-point and thermal terms of a rigid rotor and harmonic oscillator, with Grimme's free-rotor entropy for soft modes, at 1 mol/L. Each state is the lowest arrangement that was found for it, with no symmetry number or entropy of conformers, so values are for one bond. Changes of conformer and of hydrogen bonds, the moves of protons away from an intermediate's centre or within the reactants' and products' complexes, and a metal's uptake of water are all taken to be fast.", "barriers_and_rates": "The barrier is the largest rise in free energy along the path, from the separate reactants, their complex, or any intermediate that is reached before that rise's top. B3LYP-D4, with estimated thermal terms, judges which minima off the path are so reached. But where such a minimum seemed deep enough to raise the barrier, and its way in lay within about 30 kJ/mol of that top, ωB97M-V at 25 °C settles it for all methods. Every method's barrier is along the path that is lowest by ωB97M-V, which needn't be its own lowest. Rates are Eyring's, with no tunnelling or recrossing. The continuum is that of pure water at 25 °C at every temperature, which is a rough stand-in for a hot or concentrated bath, and its own entropy is counted in the energy. Bringing molecules together costs a gas's entropy here, so a barrier from the separate reactants probably grows too fast with temperature, by roughly 15 kJ/mol in 100 K, and these rates give no reliable activation energy."}, "known_errors": "These calculations missed their check against measurements, in every method. On 31 measured rates of molecules in water, ωB97M-V's barriers are 13 kJ/mol (17%) off on average, which is over a hundredfold in rate. It orders 49 of 53 clearly different pairs of molecules' rates rightly, but its differences are about as far off as the measured ones are large. Against 19 etch rates of Si, Ge and their compounds, each taken as one site's barrier, it's 27 kJ/mol (30%) off, and orders only 16 of 21 clear pairs rightly, so it doesn't predict selectivities. Its 22 activation energies are 30 kJ/mol (51%) too low on average. No molecule tested an oxidation, fluoride's attack on Si, or any bond of Si or Ge but Si–O, and nothing tested HfO₂, ZrO₂, a low-k film or any III–V compound but AlN. For metals, ωB97M-V's barriers are 15 kJ/mol (29%) too low on average for eight exchanges on dissolved Al and Ga. Against nine etch rates of metals' oxides they are 44 (54%) too low, and order only 8 of 14 clear pairs rightly. In our own tests, three new searches in place of the one, with an earlier and less thorough way of following them up, moved 102 barriers by 4 kJ/mol (6%) on average, 13 of them by over 10, and by at most 26. Converging and vibrating the structures again in a triple-zeta basis on every atom moved 21 smaller cases' barriers by 1.2 kJ/mol (1.4%) on average, and by at most 4. The forces leave out the grid's response. Adding it, on a finer grid, moved 34 structures' free energies by 0.3 kJ/mol on average (0.4% of a typical barrier), and by at most 3.", "separate_reactants": {"about": "The zero of every level is the cluster alone at 1 mol/L, and the etchant together with its waters at 1 mol/L, each in the continuum. Its metal has taken up no more water there, so the other levels include any that it then binds. The etchant's waters are arranged as in a further search, for forms with fewer hydrogen bonds, whose softer vibrations lower the free energy. ", "cluster": {"centre": "Hf6", "centre's_charge": 1.89, "centre's_neighbours": [{"atoms": "Hf6–O5", "group": "O(Al), which leaves", "length_ang": 1.938, "bond_order": 1.0, "charge": -0.97, "hydrogen_bonds_accepted": 0}, {"atoms": "Hf6–O7", "group": "OH", "length_ang": 2.0, "bond_order": 0.85, "charge": -0.88, "hydrogen_bonds_accepted": 0, "angle_from_the_leaving_atom": 112}, {"atoms": "Hf6–O8", "group": "OH", "length_ang": 2.037, "bond_order": 0.72, "charge": -0.85, "hydrogen_bonds_accepted": 1, "angle_from_the_leaving_atom": 97}, {"atoms": "Hf6–O9", "group": "OH", "length_ang": 1.994, "bond_order": 0.88, "charge": -0.87, "hydrogen_bonds_accepted": 0, "angle_from_the_leaving_atom": 113}], "highest_filled_eV": -10.752, "lowest_empty_eV": 0.445}, "etchant_with_its_waters": {"molecules": "HF₂⁻ + 3 H₂O", "highest_filled_eV": -11.33, "imaginary_modes_counted_as_real_per_cm": ["52i"]}}, "mechanism": "binding first: the metal takes a new group, beside its waters or in place of one, and the bond breaks afterwards", "lowest_path_found": [{"point": "the reactants' complex", "molecules": "AlHfH₁₁O₉ + HF₂⁻ + H₂O", "free_energy_at_25_C_kJ_per_mol": {"ωB97M-V": -71.3, "PBE0-D3(BJ)": -59.5, "r²SCAN-D4": -75.9, "LC-ωPBE-D3(BJ)": -64.3, "ωB97M-V in C-PCM": -108.3}, "energy_without_thermal_terms_by_ωB97M-V_kJ_per_mol": -162.6, "centre": "Hf6", "centre's_charge": 1.74, "centre's_neighbours": [{"atoms": "Hf6–O5", "group": "OH(Al), which leaves", "length_ang": 2.206, "bond_order": 0.42, "charge": -0.88, "hydrogen_bonds_accepted": 0}, {"atoms": "Hf6–O7", "group": "OH", "length_ang": 2.012, "bond_order": 0.85, "charge": -0.87, "hydrogen_bonds_accepted": 0, "angle_from_the_leaving_atom": 160}, {"atoms": "Hf6–O8", "group": "OH₂", "length_ang": 2.269, "bond_order": 0.36, "charge": -0.73, "hydrogen_bonds_accepted": 0, "angle_from_the_leaving_atom": 80}, {"atoms": "Hf6–O9", "group": "OH", "length_ang": 2.04, "bond_order": 0.75, "charge": -0.85, "hydrogen_bonds_accepted": 1, "angle_from_the_leaving_atom": 90}, {"atoms": "Hf6–O13", "group": "OH₂", "length_ang": 2.283, "bond_order": 0.35, "charge": -0.73, "hydrogen_bonds_accepted": 0, "angle_from_the_leaving_atom": 80}, {"atoms": "Hf6–O14", "group": "OH", "length_ang": 2.011, "bond_order": 0.84, "charge": -0.87, "hydrogen_bonds_accepted": 0, "angle_from_the_leaving_atom": 96}]}, {"point": "saddle 1", "what": "Between the two ends of its descents, Hf6–F10 forms.", "unstable_mode_per_cm": "95i", "that_mode_mostly_changes": ["Hf6–F10"], "free_energy_at_25_C_kJ_per_mol": {"ωB97M-V": -34.1, "PBE0-D3(BJ)": -18.6, "r²SCAN-D4": -38.6, "LC-ωPBE-D3(BJ)": -24.4, "ωB97M-V in C-PCM": -67.6}, "energy_without_thermal_terms_by_ωB97M-V_kJ_per_mol": -125.9, "centre": "Hf6", "centre's_charge": 1.73, "centre's_neighbours": [{"atoms": "Hf6–O5", "group": "OH(Al), which leaves", "length_ang": 2.19, "bond_order": 0.44, "charge": -0.88, "hydrogen_bonds_accepted": 0}, {"atoms": "Hf6–O7", "group": "OH", "length_ang": 2.018, "bond_order": 0.84, "charge": -0.86, "hydrogen_bonds_accepted": 0, "angle_from_the_leaving_atom": 98}, {"atoms": "Hf6–O8", "group": "OH", "length_ang": 2.024, "bond_order": 0.81, "charge": -0.88, "hydrogen_bonds_accepted": 0, "angle_from_the_leaving_atom": 91}, {"atoms": "Hf6–O9", "group": "OH₂", "length_ang": 2.32, "bond_order": 0.32, "charge": -0.74, "hydrogen_bonds_accepted": 0, "angle_from_the_leaving_atom": 80}, {"atoms": "Hf6–F10", "group": "F", "length_ang": 2.861, "bond_order": 0.1, "charge": -0.62, "hydrogen_bonds_accepted": 2, "angle_from_the_leaving_atom": 87}, {"atoms": "Hf6–O12", "group": "OH₂", "length_ang": 2.368, "bond_order": 0.29, "charge": -0.72, "hydrogen_bonds_accepted": 0, "angle_from_the_leaving_atom": 84}, {"atoms": "Hf6–O14", "group": "OH", "length_ang": 2.025, "bond_order": 0.81, "charge": -0.88, "hydrogen_bonds_accepted": 0, "angle_from_the_leaving_atom": 161}]}, {"point": "intermediate 1", "what": "an intermediate with the bond whole, and a new group other than water on the metal", "molecules": "AlHfH₁₀O₈F + F⁻ + 2 H₂O", "free_energy_at_25_C_kJ_per_mol": {"ωB97M-V": -104.8, "PBE0-D3(BJ)": -92.3, "r²SCAN-D4": -107.8, "LC-ωPBE-D3(BJ)": -100.0, "ωB97M-V in C-PCM": -139.5}, "energy_without_thermal_terms_by_ωB97M-V_kJ_per_mol": -199.5, "centre": "Hf6", "centre's_charge": 1.79, "centre's_neighbours": [{"atoms": "Hf6–O5", "group": "OH(Al), which leaves", "length_ang": 2.228, "bond_order": 0.39, "charge": -0.86, "hydrogen_bonds_accepted": 0}, {"atoms": "Hf6–O7", "group": "OH₂", "length_ang": 2.233, "bond_order": 0.39, "charge": -0.75, "hydrogen_bonds_accepted": 0, "angle_from_the_leaving_atom": 85}, {"atoms": "Hf6–O8", "group": "OH₂", "length_ang": 2.261, "bond_order": 0.37, "charge": -0.75, "hydrogen_bonds_accepted": 0, "angle_from_the_leaving_atom": 84}, {"atoms": "Hf6–O9", "group": "OH", "length_ang": 2.014, "bond_order": 0.82, "charge": -0.88, "hydrogen_bonds_accepted": 0, "angle_from_the_leaving_atom": 84}, {"atoms": "Hf6–F10", "group": "F", "length_ang": 1.995, "bond_order": 0.67, "charge": -0.58, "hydrogen_bonds_accepted": 0, "angle_from_the_leaving_atom": 90}, {"atoms": "Hf6–O14", "group": "OH", "length_ang": 1.997, "bond_order": 0.89, "charge": -0.85, "hydrogen_bonds_accepted": 0, "angle_from_the_leaving_atom": 172}]}, {"point": "saddle 2", "what": "Between the two ends of its descents, Hf6–F10 forms.", "unstable_mode_per_cm": "119i", "that_mode_mostly_changes": ["Hf6–F10"], "free_energy_at_25_C_kJ_per_mol": {"ωB97M-V": -71.0, "PBE0-D3(BJ)": -52.0, "r²SCAN-D4": -74.1, "LC-ωPBE-D3(BJ)": -61.0, "ωB97M-V in C-PCM": -102.4}, "energy_without_thermal_terms_by_ωB97M-V_kJ_per_mol": -174.5, "centre": "Hf6", "centre's_charge": 1.78, "centre's_neighbours": [{"atoms": "Hf6–O5", "group": "OH(Al), which leaves", "length_ang": 2.193, "bond_order": 0.43, "charge": -0.89, "hydrogen_bonds_accepted": 0}, {"atoms": "Hf6–O7", "group": "OH₂", "length_ang": 2.301, "bond_order": 0.34, "charge": -0.71, "hydrogen_bonds_accepted": 0, "angle_from_the_leaving_atom": 75}, {"atoms": "Hf6–O8", "group": "OH", "length_ang": 1.997, "bond_order": 0.87, "charge": -0.88, "hydrogen_bonds_accepted": 0, "angle_from_the_leaving_atom": 93}, {"atoms": "Hf6–O9", "group": "OH", "length_ang": 2.027, "bond_order": 0.79, "charge": -0.9, "hydrogen_bonds_accepted": 0, "angle_from_the_leaving_atom": 119}, {"atoms": "Hf6–F10", "group": "F", "length_ang": 2.812, "bond_order": 0.11, "charge": -0.68, "hydrogen_bonds_accepted": 3, "angle_from_the_leaving_atom": 58}, {"atoms": "Hf6–F11", "group": "F", "length_ang": 1.996, "bond_order": 0.69, "charge": -0.58, "hydrogen_bonds_accepted": 0, "angle_from_the_leaving_atom": 149}, {"atoms": "Hf6–O13", "group": "OH₂", "length_ang": 2.325, "bond_order": 0.31, "charge": -0.72, "hydrogen_bonds_accepted": 0, "angle_from_the_leaving_atom": 82}]}, {"point": "intermediate 2", "what": "an intermediate with the bond whole, and a new group other than water on the metal", "molecules": "AlHfH₈O₇F₂⁻ + 3 H₂O", "free_energy_at_25_C_kJ_per_mol": {"ωB97M-V": -131.5, "PBE0-D3(BJ)": -115.0, "r²SCAN-D4": -133.3, "LC-ωPBE-D3(BJ)": -123.2, "ωB97M-V in C-PCM": -170.7}, "energy_without_thermal_terms_by_ωB97M-V_kJ_per_mol": -235.7, "centre": "Hf6", "centre's_charge": 1.8, "centre's_neighbours": [{"atoms": "Hf6–O5", "group": "OH(Al), which leaves", "length_ang": 2.182, "bond_order": 0.44, "charge": -0.88, "hydrogen_bonds_accepted": 0}, {"atoms": "Hf6–O7", "group": "OH₂", "length_ang": 2.306, "bond_order": 0.33, "charge": -0.74, "hydrogen_bonds_accepted": 0, "angle_from_the_leaving_atom": 83}, {"atoms": "Hf6–O8", "group": "OH", "length_ang": 2.092, "bond_order": 0.62, "charge": -0.87, "hydrogen_bonds_accepted": 2, "angle_from_the_leaving_atom": 87}, {"atoms": "Hf6–O9", "group": "OH", "length_ang": 2.01, "bond_order": 0.84, "charge": -0.87, "hydrogen_bonds_accepted": 0, "angle_from_the_leaving_atom": 93}, {"atoms": "Hf6–F10", "group": "F", "length_ang": 2.008, "bond_order": 0.66, "charge": -0.59, "hydrogen_bonds_accepted": 0, "angle_from_the_leaving_atom": 169}, {"atoms": "Hf6–F11", "group": "F", "length_ang": 2.023, "bond_order": 0.62, "charge": -0.61, "hydrogen_bonds_accepted": 0, "angle_from_the_leaving_atom": 90}]}, {"point": "saddle 3", "what": "Between the two ends of its descents, Hf6–O5 breaks.", "unstable_mode_per_cm": "106i", "that_mode_mostly_changes": ["O5–Hf6"], "free_energy_at_25_C_kJ_per_mol": {"ωB97M-V": -90.7, "PBE0-D3(BJ)": -71.6, "r²SCAN-D4": -94.5, "LC-ωPBE-D3(BJ)": -79.6, "ωB97M-V in C-PCM": -137.9}, "energy_without_thermal_terms_by_ωB97M-V_kJ_per_mol": -195.1, "centre": "Hf6", "centre's_charge": 1.78, "centre's_neighbours": [{"atoms": "Hf6–O5", "group": "OH(Al), which leaves", "length_ang": 2.901, "bond_order": 0.12, "charge": -0.91, "hydrogen_bonds_accepted": 1}, {"atoms": "Hf6–O7", "group": "OH₂", "length_ang": 2.335, "bond_order": 0.32, "charge": -0.74, "hydrogen_bonds_accepted": 0, "angle_from_the_leaving_atom": 57}, {"atoms": "Hf6–O8", "group": "OH₂", "length_ang": 2.282, "bond_order": 0.35, "charge": -0.73, "hydrogen_bonds_accepted": 0, "angle_from_the_leaving_atom": 67}, {"atoms": "Hf6–O9", "group": "OH", "length_ang": 2.011, "bond_order": 0.8, "charge": -0.91, "hydrogen_bonds_accepted": 0, "angle_from_the_leaving_atom": 81}, {"atoms": "Hf6–F10", "group": "F", "length_ang": 2.013, "bond_order": 0.65, "charge": -0.6, "hydrogen_bonds_accepted": 0, "angle_from_the_leaving_atom": 134}, {"atoms": "Hf6–F11", "group": "F", "length_ang": 2.022, "bond_order": 0.6, "charge": -0.62, "hydrogen_bonds_accepted": 0, "angle_from_the_leaving_atom": 74}, {"atoms": "Hf6–O14", "group": "OH", "length_ang": 2.067, "bond_order": 0.72, "charge": -0.85, "hydrogen_bonds_accepted": 1, "angle_from_the_leaving_atom": 144}]}, {"point": "the products' complex", "molecules": "HfH₆O₄F₂ + AlH₄O₄⁻ + 2 H₂O", "free_energy_at_25_C_kJ_per_mol": {"ωB97M-V": -122.0, "PBE0-D3(BJ)": -107.0, "r²SCAN-D4": -126.0, "LC-ωPBE-D3(BJ)": -113.1, "ωB97M-V in C-PCM": -162.4}, "energy_without_thermal_terms_by_ωB97M-V_kJ_per_mol": -219.8, "centre": "Hf6", "centre's_charge": 1.78, "centre's_neighbours": [{"atoms": "Hf6–O5", "group": "OH(Al), which leaves", "length_ang": 4.267, "bond_order": 0, "charge": -0.9, "hydrogen_bonds_accepted": 2}, {"atoms": "Hf6–O7", "group": "OH₂", "length_ang": 2.237, "bond_order": 0.39, "charge": -0.74, "hydrogen_bonds_accepted": 0}, {"atoms": "Hf6–O8", "group": "OH", "length_ang": 2.022, "bond_order": 0.8, "charge": -0.9, "hydrogen_bonds_accepted": 0}, {"atoms": "Hf6–O9", "group": "OH", "length_ang": 2.016, "bond_order": 0.83, "charge": -0.88, "hydrogen_bonds_accepted": 0}, {"atoms": "Hf6–F10", "group": "F", "length_ang": 2.002, "bond_order": 0.66, "charge": -0.59, "hydrogen_bonds_accepted": 0}, {"atoms": "Hf6–F11", "group": "F", "length_ang": 2.048, "bond_order": 0.56, "charge": -0.61, "hydrogen_bonds_accepted": 1}, {"atoms": "Hf6–O13", "group": "OH₂", "length_ang": 2.305, "bond_order": 0.33, "charge": -0.74, "hydrogen_bonds_accepted": 0}]}], "barrier": {"at_25_C_kJ_per_mol": {"ωB97M-V": 40.8, "PBE0-D3(BJ)": 43.3, "r²SCAN-D4": 38.8, "LC-ωPBE-D3(BJ)": 43.6, "ωB97M-V in C-PCM": 40.7}, "range_over_the_methods_kJ_per_mol": 4.8, "that_range_as_percent_of_ωB97M-V's_barrier": 12, "by_ωB97M-V_it_runs": "from intermediate 2 to saddle 3", "its_parts_by_ωB97M-V_kJ_per_mol": {"energy_in_a_vacuum": 52.8, "the_continuum": -12.2, "zero_point_energy": -2.0, "thermal_enthalpy": -2.0, "minus_T_times_entropy": 4.3}, "the_same_rise_by_the_structures'_B3LYP-D4_kJ_per_mol": 46.7}, "rates": [{"celsius": 25, "barrier_by_ωB97M-V_kJ_per_mol": 40.8, "log10_of_the_rate_per_second_with_1_mol_per_L_of_etchant": {"ωB97M-V": 5.6, "PBE0-D3(BJ)": 5.2, "r²SCAN-D4": 6.0, "LC-ωPBE-D3(BJ)": 5.2, "ωB97M-V in C-PCM": 5.7}}, {"celsius": 80, "barrier_by_ωB97M-V_kJ_per_mol": 41.5, "log10_of_the_rate_per_second_with_1_mol_per_L_of_etchant": {"ωB97M-V": 6.7, "PBE0-D3(BJ)": 6.4, "r²SCAN-D4": 7.0, "LC-ωPBE-D3(BJ)": 6.3, "ωB97M-V in C-PCM": 6.8}}], "other_minima": [{"point": "intermediate 3", "what": "an intermediate with the bond whole, and a new group other than water on the metal", "molecules": "AlHfH₁₀O₈F + F⁻ + 2 H₂O", "free_energy_at_25_C_kJ_per_mol": {"ωB97M-V": -98.5, "PBE0-D3(BJ)": -88.1, "r²SCAN-D4": -106.3, "LC-ωPBE-D3(BJ)": -91.8, "ωB97M-V in C-PCM": -136.7}, "energy_without_thermal_terms_by_ωB97M-V_kJ_per_mol": -202.9, "centre": "Hf6", "centre's_charge": 1.76, "centre's_neighbours": [{"atoms": "Hf6–O5", "group": "O(Al), which leaves", "length_ang": 1.955, "bond_order": 0.98, "charge": -0.97, "hydrogen_bonds_accepted": 0}, {"atoms": "Hf6–O7", "group": "OH₂", "length_ang": 2.249, "bond_order": 0.37, "charge": -0.74, "hydrogen_bonds_accepted": 0, "angle_from_the_leaving_atom": 87}, {"atoms": "Hf6–O8", "group": "OH₂", "length_ang": 2.276, "bond_order": 0.35, "charge": -0.73, "hydrogen_bonds_accepted": 0, "angle_from_the_leaving_atom": 85}, {"atoms": "Hf6–O9", "group": "OH", "length_ang": 2.014, "bond_order": 0.83, "charge": -0.87, "hydrogen_bonds_accepted": 0, "angle_from_the_leaving_atom": 104}, {"atoms": "Hf6–F11", "group": "F", "length_ang": 1.998, "bond_order": 0.68, "charge": -0.58, "hydrogen_bonds_accepted": 0, "angle_from_the_leaving_atom": 102}, {"atoms": "Hf6–O14", "group": "OH₂", "length_ang": 2.283, "bond_order": 0.34, "charge": -0.73, "hydrogen_bonds_accepted": 0, "angle_from_the_leaving_atom": 158}]}, {"point": "intermediate 4", "what": "an intermediate with the bond whole, and a new group other than water on the metal", "molecules": "AlHfH₈O₇F₂⁻ + 3 H₂O", "free_energy_at_25_C_kJ_per_mol": {"ωB97M-V": -125.4, "PBE0-D3(BJ)": -110.0, "r²SCAN-D4": -128.7, "LC-ωPBE-D3(BJ)": -115.4, "ωB97M-V in C-PCM": -164.5}, "energy_without_thermal_terms_by_ωB97M-V_kJ_per_mol": -228.5, "centre": "Hf6", "centre's_charge": 1.76, "centre's_neighbours": [{"atoms": "Hf6–O5", "group": "O(Al), which leaves", "length_ang": 1.97, "bond_order": 0.92, "charge": -1.0, "hydrogen_bonds_accepted": 0}, {"atoms": "Hf6–O7", "group": "OH₂", "length_ang": 2.316, "bond_order": 0.32, "charge": -0.73, "hydrogen_bonds_accepted": 0, "angle_from_the_leaving_atom": 83}, {"atoms": "Hf6–O8", "group": "OH₂", "length_ang": 2.265, "bond_order": 0.35, "charge": -0.74, "hydrogen_bonds_accepted": 0, "angle_from_the_leaving_atom": 89}, {"atoms": "Hf6–O9", "group": "OH", "length_ang": 2.021, "bond_order": 0.82, "charge": -0.88, "hydrogen_bonds_accepted": 0, "angle_from_the_leaving_atom": 102}, {"atoms": "Hf6–F10", "group": "F", "length_ang": 2.078, "bond_order": 0.52, "charge": -0.62, "hydrogen_bonds_accepted": 1, "angle_from_the_leaving_atom": 158}, {"atoms": "Hf6–F11", "group": "F", "length_ang": 2.009, "bond_order": 0.65, "charge": -0.6, "hydrogen_bonds_accepted": 0, "angle_from_the_leaving_atom": 99}], "imaginary_modes_counted_as_real_per_cm": ["23i"]}], "ways_into_side_wells": [{"from": "intermediate 2", "to": "intermediate 4", "point": "saddle 4", "what": "Between the two ends of its descents, H23 moves from O5 to O13 and H25 moves from O13 to O7.", "unstable_mode_per_cm": "372i", "that_mode_mostly_changes": ["O13–H23", "O5–H23"], "free_energy_at_25_C_kJ_per_mol": {"ωB97M-V": -92.7, "PBE0-D3(BJ)": -84.2, "r²SCAN-D4": -105.5, "LC-ωPBE-D3(BJ)": -87.0, "ωB97M-V in C-PCM": -133.6}, "energy_without_thermal_terms_by_ωB97M-V_kJ_per_mol": -194.3, "centre": "Hf6", "centre's_charge": 1.82, "centre's_neighbours": [{"atoms": "Hf6–O5", "group": "OH(Al), which leaves", "length_ang": 2.12, "bond_order": 0.55, "charge": -0.93, "hydrogen_bonds_accepted": 0}, {"atoms": "Hf6–O7", "group": "OH₂", "length_ang": 2.282, "bond_order": 0.35, "charge": -0.76, "hydrogen_bonds_accepted": 0, "angle_from_the_leaving_atom": 82}, {"atoms": "Hf6–O8", "group": "OH₂", "length_ang": 2.27, "bond_order": 0.35, "charge": -0.73, "hydrogen_bonds_accepted": 0, "angle_from_the_leaving_atom": 85}, {"atoms": "Hf6–O9", "group": "OH", "length_ang": 1.996, "bond_order": 0.88, "charge": -0.87, "hydrogen_bonds_accepted": 0, "angle_from_the_leaving_atom": 90}, {"atoms": "Hf6–F10", "group": "F", "length_ang": 1.993, "bond_order": 0.68, "charge": -0.58, "hydrogen_bonds_accepted": 0, "angle_from_the_leaving_atom": 95}, {"atoms": "Hf6–F11", "group": "F", "length_ang": 2.007, "bond_order": 0.67, "charge": -0.59, "hydrogen_bonds_accepted": 0, "angle_from_the_leaving_atom": 165}], "other_changing_bonds": [{"atoms": "O5–H23", "length_ang": 1.119, "bond_order": 0.51}, {"atoms": "O7–H25", "length_ang": 1.035, "bond_order": 0.63}, {"atoms": "O13–H23", "length_ang": 1.334, "bond_order": 0.32}, {"atoms": "O13–H25", "length_ang": 1.517, "bond_order": 0.21}]}, {"from": "intermediate 1", "to": "intermediate 3", "point": "saddle 5", "what": "Between the two ends of its descents, H25 moves from O5 to O13 and H26 moves from O13 to F10.", "unstable_mode_per_cm": "694i", "that_mode_mostly_changes": ["O5–H25", "O13–H25"], "free_energy_at_25_C_kJ_per_mol": {"ωB97M-V": -70.4, "PBE0-D3(BJ)": -66.6, "r²SCAN-D4": -85.2, "LC-ωPBE-D3(BJ)": -69.9, "ωB97M-V in C-PCM": -111.6}, "energy_without_thermal_terms_by_ωB97M-V_kJ_per_mol": -153.2, "centre": "Hf6", "centre's_charge": 1.76, "centre's_neighbours": [{"atoms": "Hf6–O5", "group": "O(Al), which leaves", "length_ang": 2.071, "bond_order": 0.64, "charge": -0.95, "hydrogen_bonds_accepted": 1}, {"atoms": "Hf6–O7", "group": "OH", "length_ang": 2.02, "bond_order": 0.83, "charge": -0.87, "hydrogen_bonds_accepted": 0, "angle_from_the_leaving_atom": 159}, {"atoms": "Hf6–O8", "group": "OH₂", "length_ang": 2.299, "bond_order": 0.33, "charge": -0.72, "hydrogen_bonds_accepted": 0, "angle_from_the_leaving_atom": 81}, {"atoms": "Hf6–O9", "group": "OH₂", "length_ang": 2.273, "bond_order": 0.35, "charge": -0.72, "hydrogen_bonds_accepted": 0, "angle_from_the_leaving_atom": 82}, {"atoms": "Hf6–F11", "group": "F", "length_ang": 1.998, "bond_order": 0.67, "charge": -0.59, "hydrogen_bonds_accepted": 0, "angle_from_the_leaving_atom": 95}, {"atoms": "Hf6–O14", "group": "OH", "length_ang": 2.039, "bond_order": 0.75, "charge": -0.84, "hydrogen_bonds_accepted": 1, "angle_from_the_leaving_atom": 97}], "other_changing_bonds": [{"atoms": "O5–H25", "length_ang": 1.263, "bond_order": 0.35}, {"atoms": "F10–H26", "length_ang": 1.343, "bond_order": 0.25}, {"atoms": "O13–H25", "length_ang": 1.165, "bond_order": 0.47}, {"atoms": "O13–H26", "length_ang": 1.067, "bond_order": 0.59}]}], "net_reaction": {"about": "That bond's reaction with the neutral reagent, between separate molecules in the continuum with no explicit water, each at 1 mol/L but for water, which is pure. Against eight measured equilibria, ωB97M-V's net reactions are 28 kJ/mol (109%) too favourable for the four in which HF replaces a borate's OH, and 6 (47%) off on average for the rest. Against the NBS tables (Wagman et al., J. Phys. Chem. Ref. Data 11, Suppl. 2, 1982), ωB97M-V in SMD hydrates a lone HF 14 kJ/mol (43%) too weakly, and a water 4 kJ/mol (16%) too strongly, which by itself makes the side with HF too high.", "smiles": "F + [OH][Al]([OH])(<-[OH2])[O][Hf]([OH])([OH])[OH] >> [OH][Al]([OH])([OH])<-[OH2] + [OH][Hf]([OH])([OH])[F]", "free_energy_at_25_C_kJ_per_mol": {"ωB97M-V": -42.3, "PBE0-D3(BJ)": -37.2, "r²SCAN-D4": -40.4, "LC-ωPBE-D3(BJ)": -43.0, "CCSD(T)": -36.8, "ωB97M-V in C-PCM": -32.0}, "energy_without_thermal_terms_by_ωB97M-V_kJ_per_mol": -20.5}, "other_saddles_or_held_points": {"about": "These are the structures' own B3LYP-D4 energies, with no thermal terms, above the reactants' complex. None is on the paths above.", "list": [{"between": ["the products' complex", "an intermediate with the bond whole, and a new group other than water on the metal"], "is_a_saddle": true, "energy_kJ_per_mol": -10.5, "changing_bonds_ang": ["O–Hf 3.09"]}, {"between": ["intermediate 2", "an intermediate with the bond whole, and a new group other than water on the metal"], "is_a_saddle": true, "energy_kJ_per_mol": -9.0, "changing_bonds_ang": ["O–Hf 2.61", "O–H 1.20", "O–H 1.60", "O–H 1.22"]}, {"between": ["intermediate 4", "intermediate 3"], "is_a_saddle": true, "energy_kJ_per_mol": 4.3, "changing_bonds_ang": ["Hf–F 2.77"]}, {"between": ["the products' complex", "intermediate 1"], "is_a_saddle": true, "energy_kJ_per_mol": 17.6, "changing_bonds_ang": ["O–Hf 3.27", "O–H 1.13", "F–H 1.23"]}, {"between": ["the reactants' complex", "intermediate 3"], "is_a_saddle": true, "energy_kJ_per_mol": 35.5, "changing_bonds_ang": ["Hf–F 2.78"]}]}, "starts_in_the_search": 9090, "series": ["Hf(OH)₃ bound to a metal through O, in which what changes is the group that leaves", "Hf(OH)₃–OAl(OH)₂(H₂O) with each etchant"], "structures_ang": {"the separate cluster": ["O 2.698 0.356 -1.581", "Al 1.727 -0.053 -0.193", "O 2.852 -0.376 1.098", "O 0.810 -1.656 -0.574", "O 0.384 1.002 0.155", "Hf -1.538 0.841 0.334", "O -2.172 1.316 2.171", "O -1.667 -1.161 -0.019", "O -2.551 1.941 -0.985", "H 2.243 0.613 -2.394", "H 2.494 -0.584 1.971", "H 1.171 -2.514 -0.299", "H -0.192 -1.636 -0.383", "H -1.669 1.182 2.987", "H -2.398 -1.590 -0.488", "H -2.192 2.319 -1.800"], "the reactants' complex": ["O 2.843 -1.825 -1.902", "Al 1.314 -1.510 -1.126", "O 0.704 -2.713 0.018", "O 0.065 -1.207 -2.344", "O 1.365 -0.060 -0.059", "Hf -0.240 1.006 1.017", "O -2.086 1.569 1.585", "O -0.874 -1.135 1.419", "O 0.542 2.788 0.406", "F -3.417 -1.604 0.857", "F -3.802 0.252 -0.421", "O 3.007 2.096 -0.487", "O -1.261 0.676 -0.999", "O 0.695 1.046 2.797", "H -1.827 -1.345 1.242", "H 0.326 -3.530 -0.333", "H 0.346 -0.919 -3.223", "H 3.609 -2.028 -1.348", "H -2.878 1.337 1.072", "H -0.333 -1.839 0.948", "H 0.060 3.433 -0.130", "H 2.100 0.577 -0.237", "H 3.666 2.254 0.206", "H 2.175 2.527 -0.157", "H -0.857 -0.017 -1.599", "H -2.233 0.500 -0.929", "H 0.631 0.383 3.497", "H -3.638 -0.711 0.230"], "saddle 1": ["O -1.246 0.864 2.666", "Al -1.532 1.126 0.936", "O -0.444 2.437 0.455", "O -3.201 1.256 0.444", "O -0.833 -0.283 0.070", "Hf 1.153 -1.193 0.238", "O 0.664 -2.692 1.497", "O 0.717 -2.493 -1.251", "O 1.733 1.030 -0.085", "F 1.678 -0.126 -2.364", "F -0.171 0.213 -3.682", "O 1.179 -0.147 2.363", "O -2.150 -0.867 -2.207", "O 3.166 -1.408 0.273", "H 0.939 -2.175 -2.138", "H -0.379 3.223 1.014", "H 0.703 0.061 -3.067", "H 0.275 0.215 2.617", "H 0.722 -2.548 2.451", "H -3.749 1.936 0.857", "H 1.838 1.015 -1.061", "H -1.331 -0.561 -0.746", "H -1.853 0.278 3.139", "H 1.780 0.614 2.402", "H -1.506 -0.454 -2.828", "H -2.932 -0.294 -2.235", "H 3.802 -0.694 0.131", "H 0.979 1.664 0.111"], "intermediate 1": ["O -1.763 -1.766 0.783", "Al -1.873 -0.026 1.041", "O -2.228 0.877 -0.440", "O -2.978 0.335 2.346", "O -0.164 0.376 1.463", "Hf 1.863 -0.454 1.055", "O 1.651 0.525 -0.941", "O 0.707 -2.074 -0.017", "O 2.511 1.250 1.913", "F 1.724 -1.622 2.665", "F 0.890 -1.344 -2.458", "O -1.653 -0.605 -2.760", "O -0.186 2.445 -1.212", "O 3.596 -1.215 0.421", "H -2.462 -2.206 0.281", "H -3.115 1.246 -0.548", "H -0.066 1.233 1.906", "H 1.000 1.281 -1.016", "H 1.386 -0.144 -1.655", "H 0.734 -1.926 -1.013", "H 3.428 1.555 1.900", "H -3.246 1.255 2.474", "H -0.267 -2.076 0.240", "H -0.710 -0.882 -2.659", "H -0.078 3.154 -0.560", "H -0.989 1.936 -0.914", "H -1.854 -0.096 -1.944", "H 4.143 -1.030 -0.353"], "saddle 2": ["O 0.540 3.525 0.348", "Al 1.104 1.887 0.522", "O 2.745 1.556 -0.042", "O 0.772 1.310 2.165", "O 0.200 0.683 -0.456", "Hf 0.200 -1.508 -0.561", "O 2.393 -0.890 -0.878", "O -0.233 -1.514 -2.510", "O -1.378 -2.538 0.186", "F -2.197 -0.040 -0.456", "F 1.211 -3.229 -0.565", "O -2.052 0.768 2.136", "O 0.791 -1.271 1.675", "O -2.831 -0.419 -2.952", "H 0.773 4.009 -0.456", "H 3.502 1.803 0.506", "H -3.510 -1.107 -3.000", "H 2.674 0.026 -0.559", "H 3.071 -1.522 -0.593", "H -0.783 0.796 -0.512", "H -2.160 -1.961 0.185", "H 1.177 1.731 2.935", "H -1.097 -1.202 -2.849", "H -1.099 0.981 2.218", "H 0.820 -0.322 2.007", "H 0.208 -1.755 2.281", "H -2.151 0.464 1.205", "H -2.690 -0.260 -1.979"], "intermediate 2": ["O -1.662 0.373 2.373", "Al -1.801 0.436 0.612", "O -1.098 1.953 0.025", "O -3.457 0.160 0.126", "O -0.687 -0.835 -0.017", "Hf 1.237 -1.627 0.640", "O 0.946 -0.122 2.363", "O 2.138 -0.073 -0.434", "O 1.281 -2.994 -0.833", "F 2.995 -2.075 1.501", "F 0.276 -2.865 1.918", "O 0.519 1.346 -2.161", "O 1.496 2.180 1.016", "O -0.912 -0.899 -2.728", "H -2.211 -0.271 2.842", "H -1.650 2.746 0.030", "H -0.813 -0.987 -0.990", "H 1.235 0.779 2.063", "H -0.029 0.007 2.557", "H 3.079 -0.128 -0.656", "H 1.498 -2.811 -1.757", "H -3.662 0.165 -0.818", "H 1.184 0.840 -1.630", "H -0.098 1.674 -1.465", "H 1.867 1.493 0.411", "H 0.559 2.241 0.712", "H -1.807 -0.668 -3.017", "H -0.422 -0.037 -2.684"], "saddle 3": ["O -0.003 2.323 3.293", "Al -0.084 1.542 1.725", "O 0.864 2.365 0.469", "O -1.792 1.339 1.297", "O 0.554 -0.116 1.674", "Hf 0.253 -1.428 -0.896", "O 2.338 -0.931 0.031", "O -1.744 -1.021 0.130", "O 0.226 0.481 -1.525", "F 1.539 -2.157 -2.263", "F 0.427 -2.911 0.468", "O -3.651 -1.704 -1.737", "O 3.218 1.564 -0.615", "O -1.118 -2.278 -2.189", "H -4.153 -2.499 -1.504", "H 0.871 2.562 3.630", "H 2.759 -0.113 -0.342", "H 0.709 3.310 0.334", "H 1.956 -0.608 0.890", "H -2.552 -1.193 -0.411", "H 0.436 1.257 -0.969", "H -2.271 2.067 0.879", "H -1.846 -0.107 0.541", "H -2.767 -2.034 -2.066", "H 2.406 1.929 -0.172", "H 3.959 1.826 -0.048", "H 0.236 -0.735 2.345", "H -0.772 -2.728 -2.971"], "the products' complex": ["O -0.318 -2.999 0.799", "Al 1.137 -2.014 0.570", "O 2.612 -2.920 0.868", "O 1.229 -1.295 -1.043", "O 0.955 -0.567 1.601", "Hf -1.367 1.981 -0.912", "O 0.710 1.222 -1.243", "O -0.462 3.356 0.262", "O -1.435 3.103 -2.586", "F -3.258 2.309 -0.339", "F -1.819 0.230 -1.872", "O -2.548 -1.685 0.020", "O -1.360 0.592 0.927", "O 2.164 1.765 0.960", "H -0.270 -3.928 0.538", "H 2.627 -3.512 1.632", "H 3.128 1.667 0.928", "H 0.867 0.219 -1.256", "H 1.346 1.549 -0.554", "H 0.375 3.232 0.733", "H -1.847 2.864 -3.428", "H 1.220 -1.864 -1.823", "H -1.749 -2.233 0.245", "H -2.335 -1.251 -0.830", "H -0.471 0.232 1.212", "H -1.903 -0.222 0.761", "H 0.954 -0.718 2.557", "H 1.816 0.889 1.276"], "intermediate 3": ["O 4.143 -0.294 -0.251", "Al 2.422 -0.141 0.051", "O 1.726 0.819 -1.294", "O 1.979 0.703 1.557", "O 1.523 -1.641 0.176", "Hf -0.397 -1.995 0.294", "O -0.545 -0.120 1.527", "O -0.557 -0.599 -1.497", "O -0.578 -3.117 1.955", "F -2.942 0.367 -1.363", "F -0.619 -3.555 -0.934", "O -1.931 1.906 0.518", "O 0.342 3.033 -0.581", "O -2.636 -1.558 0.196", "H 4.663 -0.838 0.355", "H 2.238 0.907 -2.109", "H -3.232 -2.303 0.023", "H 0.366 0.283 1.657", "H -1.121 0.631 1.187", "H -1.417 -0.098 -1.582", "H -0.424 -2.854 2.872", "H 2.163 1.650 1.622", "H 0.212 0.032 -1.555", "H -2.382 1.422 -0.220", "H 0.877 2.247 -0.876", "H 0.187 3.549 -1.385", "H -1.164 2.362 0.093", "H -2.897 -0.798 -0.434"], "intermediate 4": ["O -3.743 -0.098 1.073", "Al -2.232 0.185 0.210", "O -1.243 1.198 1.317", "O -2.501 0.987 -1.354", "O -1.278 -1.233 -0.127", "Hf 0.596 -1.836 -0.055", "O 0.609 -0.604 1.906", "O 1.190 0.047 -1.165", "O 0.770 -2.834 -1.805", "F 2.623 -1.781 0.400", "F 0.349 -3.466 1.092", "O -0.532 0.698 -3.099", "O 3.124 0.519 1.741", "O 1.149 2.222 0.421", "H -4.455 -0.542 0.592", "H -1.704 1.710 1.996", "H 0.274 1.959 0.804", "H 1.461 -0.147 2.087", "H -0.086 0.112 1.850", "H 0.583 0.260 -1.931", "H 0.102 -2.836 -2.503", "H -3.012 1.807 -1.373", "H 1.220 0.880 -0.617", "H -1.323 0.822 -2.496", "H 3.213 -0.308 1.216", "H 3.786 0.460 2.446", "H -0.758 -0.054 -3.667", "H 1.817 1.872 1.040"], "saddle 4": ["O -2.981 1.431 -0.818", "Al -1.330 1.055 -1.320", "O -1.000 1.237 -3.029", "O -0.210 2.078 -0.383", "O -0.906 -0.572 -0.705", "Hf -1.129 -1.250 1.291", "O 0.965 -2.073 0.913", "O -0.009 0.644 1.850", "O -2.854 -0.256 1.432", "F -1.809 -3.058 0.804", "F -0.844 -1.707 3.224", "O 2.616 0.018 1.726", "O 1.238 -1.420 -1.511", "O 2.339 0.932 -0.801", "H -3.697 1.236 -1.439", "H -0.060 1.309 1.102", "H 1.503 1.436 -0.674", "H 3.385 0.339 2.220", "H 1.666 -1.559 1.369", "H 0.961 0.495 1.991", "H -3.104 0.368 0.714", "H -0.310 3.039 -0.397", "H 0.028 -0.968 -1.175", "H -1.556 0.756 -3.656", "H 1.180 -1.953 -0.092", "H 1.216 -2.033 -2.259", "H 2.671 0.406 0.809", "H 2.030 0.069 -1.186"], "saddle 5": ["O -2.074 2.549 0.804", "Al -0.768 1.476 1.227", "O 0.656 2.381 1.806", "O -1.206 0.230 2.430", "O -0.152 0.522 -0.134", "Hf 1.366 -0.879 -0.285", "O 2.942 -2.023 0.250", "O 2.469 0.726 0.935", "O 0.501 -1.561 1.703", "F -3.428 1.884 -1.427", "F 2.165 -0.084 -1.935", "O -1.528 -1.582 -3.113", "O -1.350 0.946 -2.202", "O 0.293 -2.296 -1.284", "H -2.626 2.321 0.021", "H 1.870 1.423 1.362", "H -1.293 0.483 3.359", "H 3.106 0.435 1.605", "H 3.461 -2.125 1.057", "H -1.137 -1.698 -3.993", "H -0.174 -0.924 2.121", "H 0.687 2.655 2.733", "H 1.121 -1.833 2.396", "H -1.492 0.052 -2.616", "H -0.758 0.742 -1.220", "H -2.295 1.340 -1.900", "H -0.839 -1.917 -2.473", "H 0.486 -3.242 -1.228"]}, "run_times": ["search by a learned potential (OrbMol-v2) plus a model of solvation (28 atoms): 814 s on 32 vCPUs (AMD EPYC).", "convergence of saddles, with the descents to their ends, by B3LYP-D4 in C-PCM water, in PySCF, 18 runs (28 atoms): 351 to 1,405 s each on 16 vCPUs (AMD EPYC, Intel Xeon).", "relaxation of the lowest candidates by B3LYP-D4 in C-PCM water, in PySCF, 8 runs (28 atoms): 310 to 751 s each on 16 vCPUs (AMD EPYC, Intel Xeon).", "search by a learned potential (OrbMol-v2) plus a model of solvation, 5 runs (12 to 28 atoms): 138 to 3,163 s each on 16 vCPUs (AMD EPYC).", "vibrations by B3LYP-D4 in C-PCM water, in PySCF, 14 runs (28 atoms): 574 to 1,000 s each on 32 vCPUs (AMD EPYC, Intel Xeon).", "def2-TZVPD single points in PySCF, in four functionals in SMD water, and in ωB97M-V also in C-PCM and a vacuum, 24 runs (28 atoms): 627 to 1,051 s each on 8 vCPUs (AMD EPYC, Intel Xeon).", "relaxation of the lowest candidates by B3LYP-D4 in C-PCM water, in PySCF (16 atoms): 334 s on 8 vCPUs (AMD EPYC).", "vibrations by B3LYP-D4 in C-PCM water, in PySCF (16 atoms): 276 s on 16 vCPUs (Intel Xeon).", "relaxation of the lowest candidates by B3LYP-D4 in C-PCM water, in PySCF, 7 runs (2 to 12 atoms): 12 to 145 s each on 4 vCPUs (AMD EPYC, Intel Xeon).", "vibrations by B3LYP-D4 in C-PCM water, in PySCF, 6 runs (2 to 12 atoms): 7 to 189 s each on 4 vCPUs (AMD EPYC, Intel Xeon).", "def2-TZVPD single points in PySCF, in four functionals in SMD water, and in ωB97M-V also in C-PCM and a vacuum, 6 runs (2 to 16 atoms): 11 to 595 s each on 4 vCPUs (AMD EPYC, Intel Xeon).", "search by a learned potential (OrbMol-v2) plus a model of solvation, 3 runs (2 to 10 atoms): 11 to 249 s each on 4 vCPUs (AMD EPYC)."]}